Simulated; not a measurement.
{"formula": "KPtGe2", "space_group": "Cmcm", "property": "optical response and colour of a metal", "method": {"name": "r²SCAN", "program": "dft", "known_error": "In our tests on 21 metals, its reflectance near 633 nm missed the measured one by 4 percentage points in the median, but by 19 to 28 in copper, TiN and AuAl₂, and in an earlier test by 38 in VN."}, "notes": ["The spectrum is that of independent particles, without local fields or spin–orbit coupling. The free electrons' damping isn't calculated, but taken as 0.1 eV. The transitions between bands are smeared by 0.1 eV, and their lifetimes, which would smooth peaks and dips, are left out.", "A reflectance is a flat surface's at normal incidence, and the colour is that of its mirror reflection in daylight. They and ε are means over polarisations. The film is free-standing and has that mean ε, and the sunlight is AM1.5G. The sphere is far smaller than the wavelength, and a value for a range is a mean over photon energy.", "The lowest plasmon is taken as the first energy at which ε₁ rises through zero with an ε₂ under 2, or under 5 if that zero is sharp. The strongest peak of energy loss can lie far higher. Over 8 eV ε₁ often grazes zero, so the plasmon can be many eV wide, and another zero could have counted. Its energy hasn't been tested against measurement."], "structure": {"cell": {"a": 4.073, "b": 12.62, "c": 7.268}, "sites": [["K", "4c", 0, 0.045, 0.25], ["Pt", "4c", 0, 0.7766, 0.25], ["Ge", "8f", 0, 0.3256, 0.0522]], "relaxed_in": "r²SCAN", "starting_structure": "a calculated one from the Alexandria database"}, "values": {"unscreened_plasma_energy_of_free_electrons_eV": 4.08, "least_unscreened_plasma_energy_over_polarisations_eV": 2.59, "polarisation_of_plasmon_and_onset": "along a", "lowest_plasmon_eV": 13.05, "interband_onset_eV": null, "reflectance_percent": {"450 nm": 36, "550 nm": 46, "633 nm": 46, "650 nm": 47}, "permittivity_at_633_nm": {"ε1": -0.75, "ε2": 12}, "interband_ε2": {"0.5 eV": 28, "0.75 eV": 27, "1 eV": 17, "1.25 eV": 17, "1.5 eV": 15, "2 eV": 11, "3 eV": 5.8, "5 eV": 5.5}, "plasmonic_quality_−ε1/ε2_at_633_nm": 0.06, "colour_CIELAB": {"L*": 73, "a*": -4, "b*": 9, "C*": 10}, "sunlight_absorbed_by_an_opaque_piece_percent": 51, "daylight_through_a_10_nm_film_percent": 38, "width_of_hyperbolic_range_eV": 0.0, "absorption_of_a_small_sphere_in_water_um2_per_um3": {"400 to 700 nm": 23, "700 to 1350 nm": 7.4}, "mean_interband_ε2_from_800_to_2500_nm": 20}, "ground_state": {"method": "r²SCAN", "program": "dft", "energy_above_hull_meV_per_atom": 16, "magnetic_order": "none"}, "notes_on_the_results": {"notes": ["The free electrons' plasma energy is 4.08 eV (5.0 along a, 2.6 along b and 4.2 along c). The plasmon is given for light polarised along a, where the crystal conducts best. That polarisation's ε₁ first rises through zero at 2.96 eV, but with an ε₂ of 5.9 that is too damped to count as a plasmon. The lowest zero that is sharp, or has little loss, is the plasmon at 13.05 eV.", "Up to 8 eV, the mean ε₂ of the transitions between bands has a local peak of 8.9 at 4.1 eV. For light polarised along a, the ε₂ of the transitions between bands is already over 1 at 0.3 eV, the lowest energy that is looked at, so no onset is given. A clear window, in which it stays under 1 just above the plasmon, is looked for only where the plasmon lies under 5 eV.", "At 633 nm, by axis, ε is −2.7 + 11i along a, 4.1 + 9.3i along b and −3.7 + 15i along c. Depending on the polarisation, it reflects 50% along a, 35% along b and 54% along c, a contrast of 19 points.", "The absorption of a small sphere of it in water has no strong, clear peak between 0.5 and 5 eV, but rises to 71 μm² per μm³ by 5 eV. The sphere's plasmon needs ε₁ near −3.5 and a small ε₂.", "From 0.99 eV to 6.54 eV, ε₁ is negative for one polarisation and positive for another, and that is the widest of several such stretches. But to count as hyperbolic it has to be larger in size than ε₂ in both, and no such range is 0.05 eV wide. Within that stretch it comes nearest at 1.32 eV, where ε is −14 + 17i along a, 4.7 + 4.6i along b and −2.4 + 28i along c."]}, "run_times": {"this_property": ["r²SCAN single point with independent-particle optics (8 atoms, 324 k-points, 120 bands, k·p interpolation between the k-points): 2.9 min on 4 vCPUs (Intel Xeon)."]}}